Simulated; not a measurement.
{"formula": "CsCoPuCl6", "space_group": "P2_1", "property": "relaxed structure and formation energy", "method": {"name": "r²SCAN+U+rVV10 (U = 2.3 eV on Co)", "program": "dft", "known_error": "On oxides and halides with a U in our tests, it missed measured formation enthalpies by 0.03 eV per atom and volumes by 2% on average."}, "notes": ["The values with spin–orbit coupling rest on a further run, with no atom moved and the spins started along c. All the others leave it out. With Pa to Cm we haven't tested the coupling's effect on the formation energy against measurement, and it can differ much between functionals and between programs.", "The hull is built from a list of measured and predicted phases of these elements, in the same method. Most of those were relaxed by a learned potential and then loosely by DFT, which in a few left the potential's cell as it was.", "The energies of the metals with a U, and of O₂, F₂ and Cl₂, each have a shift that is fitted to measured formation enthalpies.", "The density takes Pu's mass number as 244.", "A label such as Cs1 counts that element's sites, in the structure's order.", "Our list of phases has no other structure of this formula, so none was compared.", "A partly filled 5f shell has several states in r²SCAN, and a calculation can end in one that is up to 0.1 eV per atom above the lowest, with another gap and another ranking of the magnetic orders. An order of the 5f electrons can distort a crystal far more here than it really does: in our tests it strained a cubic one by 3.5%.", "The moments on plutonium are the spins alone, without the orbital moment, which opposes the spin and is usually as large or larger. The real moments on plutonium, and their order, may be quite different, or they may vanish. With five 5f electrons plutonium's real moment is about 1 μB at most, and with six it is zero, so a larger spin here doesn't mean a larger real moment.", "Plutonium has no stable isotope, so this crystal is radioactive.", "With spin–orbit coupling a gap in r²SCAN+U+rVV10 is usually too narrow, so it needn't be nearer the real one than the gap without.", "r²SCAN+U+rVV10 can choose the wrong magnetic order, or give one to a crystal that really has none."], "caution": "Some of these results are doubtful; see the notes after them.", "values": {"formation_energy_eV_per_atom": -1.909, "energy_above_hull_meV_per_atom": 68, "band_gap_eV": 1.13, "density_g_per_cm3": 3.98, "volume_Å3_per_atom": 30.07, "magnetic_order": "ferrimagnetic", "kind_of_order_is_decided_in_this_method": true, "net_moment_μB_per_formula_unit": 2.0, "formation_energy_with_spin_orbit_eV_per_atom": -1.896, "band_gap_with_spin_orbit_eV": 0.95, "dimensions_of_bonding": 3, "is_polar": true, "nearest_neighbours_Å": {"Co–Cl": 2.43, "Pu–Cl": 2.72, "Cs–Cl": 3.4}, "neighbours": {"Cs1 and Cs2": "8 Cl at 3.40 to 3.86 Å [distorted CsCl₈ cube; 2 more Cl at 4.44 to 4.51 Å]", "Co1 and Co2": "6 Cl at 2.43 to 2.50 Å [CoCl₆ octahedron, angles 85 to 97°]", "Pu1 and Pu2": "6 Cl at 2.72 to 2.75 Å", "Cl1, Cl2, Cl5, Cl6, Cl7, Cl8, Cl11 and Cl12": "1 Co at 2.43 to 2.49 Å, 1 Pu at 2.72 to 2.75 Å and 1 Cs at 3.40 to 3.47 Å", "Cl3, Cl4 and Cl10": "1 Co at 2.48 to 2.50 Å, 1 Pu at 2.72 to 2.75 Å and 2 Cs at 3.42 to 3.83 Å", "Cl9": "1 Co at 2.48 Å, 1 Pu at 2.75 Å and 2 Cs at 3.42 and 3.86 Å"}, "shortest_distances_of_other_pairs_Å": {"Co–Pu": 3.77}, "lowest_mixture_of_other_formulas": [{"formula": "CsCoCl3", "space_group": "P6_3/mmc", "share_of_atoms": 0.556, "formation_energy_eV_per_atom": -1.615, "structure_is_from": "the Materials Project"}, {"formula": "PuCl3", "space_group": "P6_3/m", "share_of_atoms": 0.444, "formation_energy_eV_per_atom": -2.43, "structure_is_from": "the Materials Project"}], "energy_above_that_mixture_meV_per_atom": 68}, "structure": {"cell": {"a": 9.903, "b": 10.857, "c": 10.082, "beta": 92.95}, "sites": [["Cs", "2a", 0.1188, 0, 0.1209], ["Cs", "2a", 0.3796, 0.4977, 0.3777], ["Co", "2a", 0.0612, 0.8208, 0.6325], ["Co", "2a", 0.4416, 0.3184, 0.8661], ["Pu", "2a", 0.1744, 0.1644, 0.6433], ["Pu", "2a", 0.3269, 0.6614, 0.8574], ["Cl", "2a", 0.0144, 0.8474, 0.3942], ["Cl", "2a", 0.039, 0.5182, 0.3034], ["Cl", "2a", 0.0869, 0.7802, 0.8769], ["Cl", "2a", 0.1573, 0.2089, 0.3742], ["Cl", "2a", 0.196, 0.6341, 0.6124], ["Cl", "2a", 0.2234, 0.4291, 0.8832], ["Cl", "2a", 0.2772, 0.9329, 0.6122], ["Cl", "2a", 0.3077, 0.132, 0.8869], ["Cl", "2a", 0.3399, 0.7072, 0.1261], ["Cl", "2a", 0.4166, 0.2786, 0.6217], ["Cl", "2a", 0.4592, 0.0162, 0.1964], ["Cl", "2a", 0.4863, 0.3457, 0.1051]], "relaxed_in": "r²SCAN+U+rVV10 (U = 2.3 eV on Co)", "before_relaxation": {"source": "a calculated one from the Alexandria database", "space_group": "P312", "cell": {"a": 6.787, "c": 7.812}, "sites": [["Cs", "1a", 0, 0, 0], ["Co", "1d", "1/3", "2/3", 0.5], ["Pu", "1f", "2/3", "1/3", 0.5], ["Cl", "6l", 0.0252, 0.3855, 0.6871]]}}, "notes_on_the_results": {"notes": ["A learned potential took the first steps in at least one of the crystal's relaxations, and DFT finished the one that gave this structure. No distortion of lower symmetry was looked for, except any that an order of spins or orbitals brings, so the crystal may be unstable against one.", "The crystal's relaxation began in space group P312 with 9 atoms in the primitive cell, and didn't keep that symmetry.", "Through its 6 Cl, each Co shares edges with 3 Pu. Through its 6 Cl, each Pu shares edges with 3 Co. That count leaves out Cs.", "The formation energy is relative to bcc Cs, Co's fitted energy, distorted δ-Pu (not its usual form, antiferromagnetic in r²SCAN+rVV10, unlike the real metal) and Cl₂'s fitted energy.", "Occupations of the d shells' natural orbitals, out of 1 for each spin, with U = 2.3 eV on Co: Co1, majority 1.00 × 5 and minority 0.99 × 2, 0.13 × 2, 0.03; Co2, majority 1.00 × 5 and minority 0.99 × 2, 0.13 × 2, 0.03.", "The electrons with a U may settle in several states, and this is the lowest that a search found in this cell. The orbitals with a U have less symmetry than the starting structure, and the atoms were free to follow.", "Whether the band gap is direct is left open, since the calculated cell is nearly 2 copies of a smaller one, whose bands it folds together. r²SCAN puts the filled 5f levels of plutonium too high and the empty ones too low, so the real gap may be much wider than r²SCAN's, as it was by 1.5 to 2 eV in our tests of three dioxides.", "Its band edges weren't searched for again with spin–orbit coupling, so its gap with that may be too wide."]}, "run_times": {"relaxation_and_ground_state": ["The learned potential PET-OMat, first guess at the structure, which DFT may not use (9 atoms): 8 s on 4 vCPUs (AMD EPYC).", "r²SCAN+U+rVV10 single point, 20 runs (9 atoms, spin-polarised): from 63 s (24 k-points, light settings) to 18 min (32 k-points) on 4 vCPUs (Intel Xeon), summing to 76 min.", "r²SCAN+U+rVV10 single point, 73 runs (spin-polarised): from 10 s (9 atoms, 24 k-points, light settings) to 18 min (36 atoms, 48 k-points) on 16 vCPUs, summing to 2.0 h.", "r²SCAN+U+rVV10 search for the lowest filling of the orbitals, 5 runs (9 atoms, 12 k-points, spin-polarised, light settings): 96 s to 7.5 min each on 4 vCPUs (Intel Xeon), summing to 23 min.", "r²SCAN+U+rVV10 search for the lowest filling of the orbitals (36 atoms, 4 k-points, spin-polarised, light settings): 3.6 min on 16 vCPUs (Intel Xeon).", "r²SCAN+U+rVV10 relaxation, 33 runs (spin-polarised): from 74 s (9 atoms, 150 k-points, 6 steps) to 3.5 h (36 atoms, 8 k-points, 25 steps) on 16 vCPUs, summing to 12 h.", "r²SCAN+U+rVV10 relaxation, with its SCF unconverged, 2 runs (spin-polarised): 2.8 min (9 atoms, 32 k-points) and 32 min (36 atoms, 8 k-points) on 16 vCPUs (Intel Xeon).", "r²SCAN+U+rVV10 single point with band energies, 3 runs (36 atoms, spin-polarised): from 5.7 min (8 k-points, bands at 12 k-points) to 38 min (48 k-points, bands at 56 k-points) on 16 vCPUs (Intel Xeon), summing to 54 min.", "r²SCAN+U+rVV10+SOC single point with band energies (36 atoms, 8 k-points, bands at 12 k-points): 32 min on 32 vCPUs (Intel Xeon).", "Together these used 277 vCPU-hours."]}}